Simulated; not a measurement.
{"formula": "MgHgCd2Se4", "space_group": "I-42m", "property": "point defect", "of": {"defect": "Li on Mg's site"}, "method": {"name": "r²SCAN+rVV10 supercell at one k-point, searched from several starting structures in PBEsol, corrected for its size, and set against HSE06's band edges", "program": "VASP 6.6.1, with our DFT code for the band edges and the permittivity, and pydefect 0.10.1 for the correction", "known_error": "Twenty-four acceptors' levels were 0.26 eV from measured ones on average, and mostly too deep; formation energies were 0.5 eV off for Schottky and Frenkel pairs, nearly all in halides, and a like calculation of neutral oxygen vacancies was 0.8 eV off."}, "notes": ["Charges from +3 to −1 were calculated, in a supercell of 48 atoms whose images lie 11.3 Å apart. There, at one k-point, VASP relaxed 14 defect structures with PBEsol, and then, with r²SCAN+rVV10, the best at each charge that the defect held. A relaxation stops, often at its first step in the second functional, once it is predicted to gain under 4 meV more in the first or 8 meV in the second, and that gain is counted. One that runs out of steps may have up to 50 meV left. The size correction (after Kumagai and Oba) uses a static permittivity of 10.7 to 11.7 by axis.", "This Li has no valence electron left to give once the defect's charge is −1, so at +1 the further holes are on the host's atoms, some of which may have formed a new bond. Only the nearest neighbours are listed, so longer bonds may be left out.", "The remaining notes are on the crystal's structure and ground state.", "Without spin–orbit coupling, a narrow gap in r²SCAN+rVV10 of a compound of Sb, Te, Hg or Tl can be too wide as well as too narrow.", "With spin–orbit coupling a gap in r²SCAN+rVV10 is usually too narrow, so it needn't be nearer the real one than the gap without."], "values": {"host_band_gap_eV": 1.61, "stable_charges": [1, -1], "transition_levels": [{"charges": "+1/-1", "above_valence_band_eV": 0.33, "below_conduction_band_eV": 1.28}], "formation_energy_with_fermi_level_at_valence_band_top_eV": {"+1": 0.54, "-1": 1.2}, "formation_energy_with_fermi_level_in_mid_gap_eV": 0.4, "growth_for_these_energies": {"favours_the_defect": "most", "chemical_potentials_from_elements_at_0_K_eV": {"Li": -2.1, "Mg": -2.88}, "in_equilibrium_with": ["the phases into which the crystal would decompose, in its place", "solid CdSe from the Materials Project", "solid HgSe from the Materials Project", "solid Li₂Se from the Materials Project", "solid MgSe₂ from the Materials Project"]}}, "structure": {"cell": {"a": 6.058, "c": 12.169}, "sites": [["Mg", "2a", 0, 0, 0], ["Hg", "2b", 0, 0, 0.5], ["Cd", "4d", 0, 0.5, 0.25], ["Se", "8i", 0.2423, 0.2423, 0.1232]], "relaxed_in": "r²SCAN+rVV10", "starting_structure": "a calculated one from the Alexandria database"}, "ground_state": {"method": "r²SCAN+rVV10", "program": "our DFT code", "energy_above_hull_meV_per_atom": 18, "magnetic_order": "none"}, "notes_on_the_results": {"notes": ["Aligned by the mean electrostatic potential, HSE06's valence-band top lies 0.28 eV below r²SCAN+rVV10's, and its conduction-band bottom 0.22 eV above r²SCAN+rVV10's, whose gap is 1.10 eV with the supercell's settings. These values leave out spin–orbit coupling, which narrows the ground state's gap by 0.10 eV. Unless it is said below, a deep level stays put while those edges move, so its depth changes by that edge's shift.", "The level (+1/−1) takes more than one electron at once (negative U), and there the charge 0 lies 0.12 eV higher.", "At a charge of −1, it has 4 Se at 2.49 Å, where Mg had 4 Se at 2.56 Å. At a charge of +1, it has 4 Se at 2.40 to 2.54 Å, where Mg had 4 Se at 2.56 Å, and lies 0.4 Å off the site, and 2 Se atoms have moved 0.9 Å off their sites.", "These energies put the crystal 18 meV per atom above its competing phases, which is within the functional's error, so the chemical potentials are those at which those phases coexist.", "The following capture's numbers are only for information, and aren't settled, since one of its two states is never stable. At a charge of 0 the defect can capture an electron from the conduction-band bottom, which frees 1.39 eV. The atoms then move, by 4.6 amu^½ Å in mass-weighted distance, and give 0.40 eV to phonons, so the emission peaks at 1.00 eV. Of that relaxation, 0.11 eV is the correction for the cell's size, mostly for the ions' polarisation beyond it. The motion and its forces are only those within the cell. By the forces that set off that motion, the phonons' mean energy is 24 meV, and so the Huang–Rhys factor is 17. That makes the band 0.23 eV wide at half its height in the cold, and 0.35 eV at 300 K. The two states' parabolas cross 0.63 eV up, which is the classical barrier to capture without light. Any error in HSE06's gap passes into these energies. This capture is at the level (0/−1), 0.21 eV above the valence-band top and 1.39 eV below the conduction-band bottom. That isn't among the levels above, since the state at a charge of 0 misses being stable by 0.12 eV where it comes nearest. In that state the hole traps itself. 39% of its orbital is on one Se, with 19% in all on two more Se nearby. The first Se's bond to Li, of 2.49 Å, lengthens by 0.31 Å, its bond to Hg, of 2.62 Å, lengthens by 0.17 Å, and its 2 bonds to Cd, of 2.62 Å, lengthen by 0.01 Å. The Se moves 0.24 Å relative to those neighbours.", "With the Fermi level at the valence-band top, the formation energy is 0.99 eV at a charge of 0. By these runs that charge is never stable.", "With the Fermi level less than 0.41 eV below the conduction-band bottom its energy is below zero, so it would form until it had pushed the Fermi level back."]}, "run_times": {"this_property": ["Our DFT code, r²SCAN single point, 2 runs (8 atoms): 10 s (75 k-points) and 16 s (200 k-points) on 4 vCPUs (Intel Xeon).", "Our DFT code, r²SCAN single point with band energies, 3 runs (8 atoms, 75 k-points): from 11 s (bands at 3 k-points) to 28 s (bands at 49 k-points) on 4 vCPUs (Intel Xeon), summing to 54 s.", "Our DFT code, HSE06 single point (8 atoms, 75 k-points): 32 s on 16 vCPUs (Intel Xeon).", "Our DFT code, r²SCAN DFPT Γ-point phonons, permittivity and Born charges with their ground state (8 atoms, 5×5×5 k-mesh, 10×10×10 k-mesh for the field's response in a reduced basis): 21 min on 16 vCPUs (Intel Xeon).", "pydefect, finite-size charge corrections, 17 runs: 2 to 3 s each on 4 vCPUs (AMD EPYC), summing to 36 s.", "Its runs, timed or not, include those on the perfect crystal, and any on an element, but not those behind its hull of competing phases."]}}